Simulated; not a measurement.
{"formula": "Ba5Ga2Al3Pb", "space_group": "P-6m2", "property": "Bader charges", "method": {"name": "r²SCAN, with Bader's analysis of the density", "program": "our DFT code", "known_error": "In our tests on over 100 crystals, our DFT code's and VASP's mean charges of an element differed by 0.01 e in the median, and by about 0.3 e at most, in perchlorates, where our DFT code's match a calculation with all the electrons."}, "notes": ["Sites are numbered by element in the order of the structure's list, and are given only where an element's atoms differ by 0.05 e or more.", "A Bader charge is not an oxidation state: in a salt it's usually smaller, and in an alloy it also counts how the atoms share the space.", "Our own script averages the atoms' charges, and gives any maximum of the density on a bond between two like atoms of a non-metal or metalloid to those atoms.", "Electrons between the atoms, as in an electride, count as an atom's unless the density has a maximum there.", "The values leave out spin–orbit coupling."], "values": {"mean_charges_e": {"Ba": 1.08, "Ga": -1.52, "Al": -0.09, "Pb": -2.08}, "charges_of_unlike_sites_e": {"Ba1": 1.1, "Ba2": 1.04, "Ba3": 1.12}, "mean_basin_volumes_Å3": {"Ba": 30.6, "Ga": 34.8, "Al": 22.5, "Pb": 59.7}}, "structure": {"cell": {"a": 6.001, "c": 11.22}, "sites": [["Ba", "1a", 0, 0, 0], ["Ba", "2h", "1/3", "2/3", 0.3271], ["Ba", "2i", "2/3", "1/3", 0.2033], ["Ga", "2g", 0, 0, 0.323], ["Al", "3k", 0.8257, 0.1743, 0.5], ["Pb", "1c", "1/3", "2/3", 0]], "relaxed_in": "r²SCAN", "starting_structure": "a calculated one from the Open Quantum Materials Database"}, "ground_state": {"method": "r²SCAN", "program": "our DFT code", "energy_above_hull_meV_per_atom": 0, "magnetic_order": "none"}, "run_times": {"this_property": ["Our DFT code, r²SCAN single point with Bader charges (11 atoms, 320 k-points): 47 s on 4 vCPUs (Intel Xeon)."]}}